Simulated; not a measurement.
{"formula": "La3CoSi2", "space_group": "Pnma", "property": "Bader charges", "method": {"name": "r²SCAN, with Bader's analysis of the density", "program": "our DFT code", "known_error": "In our tests on over 100 crystals, our DFT code's and VASP's mean charges of an element differed by 0.01 e in the median, and by about 0.3 e at most, in perchlorates, where our DFT code's match a calculation with all the electrons."}, "notes": ["Sites are numbered by element in the order of the structure's list, and are given only where an element's atoms differ by 0.05 e or more.", "A Bader charge is not an oxidation state: in a salt it's usually smaller, and in an alloy it also counts how the atoms share the space.", "Our own script averages the atoms' charges, and gives any maximum of the density on a bond between two like atoms of a non-metal or metalloid to those atoms.", "Electrons between the atoms, as in an electride, count as an atom's unless the density has a maximum there.", "The remaining notes are on the crystal's structure and ground state.", "r²SCAN puts the magnetic metals Cr, Fe and Co too low in energy beside many of their compounds, so one that has been made can seem unstable, most of all where that element is among its competing phases.", "r²SCAN can give a metal moments that are too large, or that the real one lacks, and can choose the wrong order."], "caution": "The crystal's structure or ground state is in some doubt; see the notes after the results.", "structure": {"cell": {"a": 12.116, "b": 4.306, "c": 11.714}, "sites": [["La", "4c", 0.0592, 0.25, 0.1255], ["La", "4c", 0.2176, 0.25, 0.799], ["La", "4c", 0.3827, 0.25, 0.0578], ["Co", "4c", 0.1298, 0.25, 0.3613], ["Si", "4c", 0.2965, 0.25, 0.4881], ["Si", "4c", 0.4673, 0.25, 0.817]], "relaxed_in": "r²SCAN", "starting_structure": "a calculated one from the Alexandria database"}, "values": {"mean_charges_e": {"La": 1.27, "Co": -0.72, "Si": -1.54}, "charges_of_unlike_sites_e": {"La1": 1.31, "La2": 1.23, "La3": 1.27, "Si1": -1.67, "Si2": -1.41}, "mean_basin_volumes_Å3": {"La": 25.1, "Co": 18.3, "Si": 29.6}}, "ground_state": {"method": "r²SCAN", "program": "our DFT code", "energy_above_hull_meV_per_atom": 29, "magnetic_order": "antiferromagnetic", "kind_of_order_is_decided_in_this_method": false}, "notes_on_the_results": {"notes": ["The remaining notes are on the crystal's structure and ground state.", "The magnetic order is undecided, since the lowest states are too close to rank with confidence."]}, "run_times": {"this_property": ["Our DFT code, r²SCAN single point with Bader charges (48 atoms, 80 k-points, spin-polarised): 14 min on 16 vCPUs (AMD EPYC)."]}}